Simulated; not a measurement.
{"material": "amorphous SiO₂/largely crystalline HfO₂ with an oxide layer of 75% Ba and 25% Rb", "family": "dipole layers between amorphous silica and largely crystalline hafnia", "design": {"dopant": "Ba", "codopant": "Rb", "share": 25}, "added_cations_1e14_per_cm2": {"Ba": 5.44, "Rb": 1.81}, "method": "Learned potentials made this structure. NEP89 quenched the two films, and PET-MAD relaxed them, and then, with every mass set to 25 u, melted the middle of the stack at 5000 K, held it at 3200 K for 4.5 ps, cooled it to 1400 K in 9 ps and then to 100 K, and relaxed it. r²SCAN at 500 eV (PAW, Γ point, dipole correction) then relaxed it for up to 12 steps, towards 0.12 eV/Å. Atoms tagged 0 stayed where the potentials put them, and those tagged 2 moved as one body. The undoped stacks' and crystalline oxides' values were calculated beforehand in the DFT code, with the same PAW files. A threshold shift is the vacuum step of a blank, which is the same stack with a layer of HfO₂, less this stack's.", "check_against_measurements": "This method missed its check: for six elements, differences between mean shifts were 0.32 V off, where 0.25 was allowed and predicting no change gives 0.44. That supports a large change's direction, and not its size. The other quantities are unchecked. No measured shift was compared for Ba. No measured shift was compared for Rb.", "limits": "There is no silicon channel, gate metal or fixed charge, and the layer was put at the interface by hand. The potentials have no explicit long-range electrostatics. PET-MAD's energies favour large dipoles more than r²SCAN's do, so it probably exaggerates differences between layers. The slab's free faces can set its gap. The melt's height is fixed by an assumed volume for each oxide, which the added thickness mostly repeats.", "note": "This is one small glass. Its step scatters from glass to glass by 0.6 to 1.2 V, depending on the layer, so only the mean of many is a prediction. A state's shares are as the DFT code divides it among the atoms, and another division would give other shares.", "zero_of_the_shifts": "The blank only adds HfO₂ to HfO₂, which should shift nothing, yet its vacuum step lies 0.26 ± 0.05 V from that of the stack with no layer, for an unknown cause. So the zero of these shifts is unsure by about that much, and those from the blank were mostly more negative than the measured ones.", "threshold_shift_of_all_cells_V": {"mean": -1.419, "standard_error": 0.091, "cells": 123, "mean_from_the_stack_with_no_layer": -1.155}, "r2SCAN": {"vacuum_step_hafnia_less_silica_eV": 0.901, "slab_gap_eV": 3.074, "highest_filled_state_shares": {"O": 0.92, "Si": 0.0, "Hf": 0.03, "Ba": 0.04, "Rb": 0.0}, "lowest_empty_state_shares": {"O": 0.67, "Si": 0.32, "Hf": 0.0, "Ba": 0.01, "Rb": 0.0}, "threshold_shift_V": -2.29, "largest_force_left_eV_per_angstrom": 0.601, "dopants": {"Ba": {"effective_coordination_number": 4.85, "oxygen_bond_angstrom": 2.627, "share_of_its_oxygens_on_Si": 0.52, "share_of_its_oxygens_on_Hf": 0.48}, "Rb": {"effective_coordination_number": 5.16, "oxygen_bond_angstrom": 2.879, "share_of_its_oxygens_on_Si": 0.55, "share_of_its_oxygens_on_Hf": 0.45}}, "Si_O_Si_bridges": 44, "oxygens_on_one_Si": 7, "O_O_bonds": 0}, "structure_from_the_learned_potentials": {"cell_angstrom": [10.5, 10.5, 29.0], "elements": "O O O Si O O Si Si O O O O O O Si O O Si Si O O O Si O O Si Si Si Si O O O Si Si O O O O O O O O O Si O Si O O O O O O Si Si Si O Si O Si O Si O O Si O Si Si O O O O O O O Hf O O O Hf O O O Hf O O O O Hf Hf Hf O Hf Hf Hf O Hf Hf O Hf O Hf Hf O O O Hf Hf O O O O O Hf O O O Hf O O O Hf Hf O Hf O Hf Hf O O O O O O O O O Hf O O O O O O O Ba O O O Ba Ba Ba Ba O Rb Ba O O Rb O", "tags": "001010111011001110000110000011110101011110001100110011000111111100001100212122211211121222112121112111212212211112122212222121111112221122221212111111111111111", "positions_angstrom": [[1.993, 1.491, 8.607], [4.124, 2.274, 7.211], [1.955, 8.004, 13.908], [9.264, 4.665, 5.686], [9.151, 9.089, 9.976], [5.684, 2.677, 5.179], [5.863, 9.239, 8.546], [3.194, 3.57, 10.97], [7.933, 0.802, 10.156], [8.797, 4.752, 7.241], [0.274, 7.97, 11.914], [0.797, 5.879, 9.644], [2.145, 7.383, 7.671], [10.11, 0.345, 8.363], [6.336, 6.44, 9.192], [0.698, 10.437, 11.338], [3.639, 3.456, 9.416], [0.971, 0.713, 7.6], [4.201, 2.12, 5.605], [4.209, 0.537, 5.243], [8.827, 8.846, 5.696], [5.715, 9.572, 10.033], [8.729, 10.385, 9.112], [0.707, 1.694, 6.317], [6.186, 9.282, 5.675], [2.077, 8.446, 6.438], [9.853, 7.606, 6.006], [4.667, 9.713, 6.064], [7.143, 6.295, 11.958], [4.795, 2.762, 14.046], [7.132, 4.65, 11.698], [6.693, 4.994, 8.537], [0.854, 7.152, 8.635], [8.405, 3.783, 11.222], [7.365, 2.613, 7.31], [3.676, 2.232, 11.687], [4.688, 10.034, 7.652], [4.817, 6.435, 9.799], [1.319, 5.771, 12.402], [1.075, 8.482, 9.562], [8.05, 6.729, 13.155], [10.065, 7.369, 7.632], [2.804, 2.816, 5.032], [7.881, 3.848, 8.228], [6.283, 7.722, 8.117], [7.673, 0.987, 11.832], [1.689, 9.894, 7.043], [1.978, 3.761, 7.309], [9.709, 4.695, 11.467], [7.353, 6.819, 10.399], [3.549, 8.567, 5.763], [7.71, 10.076, 7.699], [4.31, 6.386, 11.339], [0.709, 5.044, 11.072], [2.926, 2.761, 8.178], [8.186, 3.61, 5.013], [1.425, 3.113, 5.923], [5.553, 6.685, 12.336], [0.109, 9.102, 10.741], [8.449, 2.439, 12.086], [4.676, 1.649, 12.924], [6.088, 1.308, 12.116], [8.315, 10.463, 12.844], [1.695, 7.362, 12.501], [9.304, 6.249, 5.27], [7.235, 2.443, 5.688], [7.643, 9.903, 6.089], [7.726, 0.898, 5.397], [8.478, 3.406, 9.627], [3.805, 4.887, 11.644], [0.268, 4.088, 5.353], [0.856, 7.983, 5.454], [8.348, 4.828, 23.934], [1.772, 5.052, 19.673], [1.804, 3.076, 23.558], [9.306, 3.081, 18.125], [8.346, 1.329, 23.93], [0.333, 10.077, 22.173], [9.719, 8.326, 22.46], [3.864, 1.332, 20.185], [5.213, 8.335, 16.451], [0.331, 3.078, 22.171], [5.559, 8.334, 18.416], [0.819, 8.478, 16.573], [9.494, 4.76, 20.31], [3.056, 10.084, 21.975], [4.048, 9.933, 18.353], [1.805, 10.077, 23.561], [1.805, 6.575, 23.554], [7.056, 6.576, 23.562], [4.083, 3.32, 18.31], [2.91, 3.259, 19.873], [4.471, 8.328, 22.457], [2.856, 9.876, 19.878], [3.099, 8.328, 23.927], [8.029, 10.111, 19.83], [8.198, 6.6, 19.761], [7.002, 8.296, 19.99], [7.052, 3.076, 23.559], [9.75, 6.56, 18.323], [8.039, 3.011, 19.819], [0.189, 4.626, 18.447], [0.656, 1.327, 23.987], [6.898, 6.664, 18.071], [3.099, 4.826, 23.925], [9.719, 1.327, 22.459], [10.494, 1.306, 18.08], [5.908, 8.33, 23.987], [5.581, 3.075, 22.169], [1.223, 10.415, 18.93], [9.432, 1.339, 20.235], [3.905, 0.297, 13.329], [5.351, 1.269, 18.53], [3.058, 6.578, 21.971], [1.816, 8.038, 19.491], [5.584, 6.578, 22.172], [4.466, 1.326, 22.459], [0.658, 4.829, 23.984], [0.692, 1.237, 16.256], [8.307, 10.077, 21.976], [7.054, 10.077, 23.559], [9.717, 4.827, 22.459], [8.349, 8.327, 23.932], [5.637, 4.83, 18.315], [0.658, 8.324, 23.985], [3.095, 6.546, 19.916], [0.162, 8.526, 18.362], [9.498, 8.377, 20.295], [1.327, 2.703, 18.802], [9.272, 10.08, 18.139], [7.025, 4.853, 19.865], [8.306, 6.577, 21.976], [0.333, 6.576, 22.165], [5.907, 4.826, 23.984], [6.85, 1.324, 20.157], [5.697, 4.769, 16.344], [4.47, 4.826, 22.455], [5.905, 1.326, 23.985], [3.052, 3.072, 21.972], [3.098, 1.328, 23.935], [4.264, 4.818, 20.384], [8.303, 3.08, 21.975], [4.254, 8.309, 20.347], [5.585, 10.078, 22.166], [2.849, 2.926, 16.029], [1.572, 3.684, 10.921], [1.06, 4.751, 16.734], [6.634, 2.917, 18.229], [6.795, 2.584, 15.56], [3.29, 10.189, 10.804], [3.36, 9.834, 15.734], [6.733, 6.826, 15.386], [4.289, 6.508, 18.353], [10.25, 6.303, 14.945], [10.463, 10.15, 14.066], [3.076, 7.456, 11.548], [6.594, 10.145, 18.3], [3.028, 6.455, 15.956], [4.903, 1.339, 16.617]]}, "structure_after_r2SCAN": {"cell_angstrom": [10.5, 10.5, 29.0], "elements": "O O O Si O O Si Si O O O O O O Si O O Si Si O O O Si O O Si Si Si Si O O O Si Si O O O O O O O O O Si O Si O O O O O O Si Si Si O Si O Si O Si O O Si O Si Si O O O O O O O Hf O O O Hf O O O Hf O O O O Hf Hf Hf O Hf Hf Hf O Hf Hf O Hf O Hf Hf O O O Hf Hf O O O O O Hf O O O Hf O O O Hf Hf O Hf O Hf Hf O O O O O O O O O Hf O O O O O O O Ba O O O Ba Ba Ba Ba O Rb Ba O O Rb O", "tags": "001010111011001110000110000011110101011110001100110011000111111100001100212122211211121222112121112111212212211112122212222121111112221122221212111111111111111", "positions_angstrom": [[1.993, 1.491, 8.607], [4.124, 2.274, 7.211], [1.963, 7.561, 13.971], [9.264, 4.665, 5.686], [9.149, 9.036, 9.965], [5.684, 2.677, 5.179], [5.876, 9.243, 8.55], [3.176, 3.504, 10.927], [7.929, 0.778, 10.134], [8.797, 4.752, 7.241], [0.312, 7.888, 11.905], [0.772, 5.815, 9.538], [2.145, 7.383, 7.671], [10.11, 0.345, 8.363], [6.329, 6.43, 9.186], [0.646, 10.402, 11.313], [3.689, 3.445, 9.39], [0.971, 0.713, 7.6], [4.201, 2.12, 5.605], [4.209, 0.537, 5.243], [8.827, 8.846, 5.696], [5.705, 9.549, 10.04], [8.743, 10.355, 9.124], [0.707, 1.694, 6.317], [6.186, 9.282, 5.675], [2.077, 8.446, 6.438], [9.853, 7.606, 6.006], [4.667, 9.713, 6.064], [7.136, 6.311, 11.973], [4.589, 2.457, 14.067], [7.147, 4.657, 11.718], [6.697, 4.994, 8.518], [0.854, 7.152, 8.635], [8.382, 3.756, 11.214], [7.365, 2.613, 7.31], [3.565, 2.139, 11.631], [4.688, 10.034, 7.652], [4.799, 6.383, 9.764], [1.361, 5.622, 12.223], [1.072, 8.447, 9.577], [8.081, 6.773, 13.13], [10.065, 7.369, 7.632], [2.804, 2.816, 5.032], [7.881, 3.848, 8.228], [6.268, 7.718, 8.112], [7.601, 0.978, 11.801], [1.689, 9.894, 7.043], [1.978, 3.761, 7.309], [9.714, 4.643, 11.416], [7.333, 6.813, 10.397], [3.549, 8.567, 5.763], [7.71, 10.076, 7.699], [4.306, 6.32, 11.307], [0.693, 4.939, 10.925], [2.926, 2.761, 8.178], [8.186, 3.61, 5.013], [1.425, 3.113, 5.923], [5.53, 6.644, 12.306], [0.097, 9.051, 10.764], [8.43, 2.405, 12.054], [4.598, 1.496, 12.808], [6.04, 1.43, 11.99], [8.094, 10.452, 12.872], [1.701, 7.192, 12.475], [9.304, 6.249, 5.27], [7.235, 2.443, 5.688], [7.643, 9.903, 6.089], [7.726, 0.898, 5.397], [8.469, 3.389, 9.616], [3.812, 4.805, 11.626], [0.268, 4.088, 5.353], [0.856, 7.983, 5.454], [8.152, 3.849, 23.649], [1.57, 4.05, 19.438], [1.607, 2.096, 23.273], [9.11, 2.16, 17.878], [8.149, 0.35, 23.644], [0.136, 9.098, 21.887], [9.522, 7.347, 22.174], [3.651, 0.336, 19.847], [5.428, 7.257, 16.185], [0.134, 2.099, 21.886], [5.368, 7.342, 18.214], [-0.293, 7.441, 16.151], [9.302, 3.784, 20.049], [2.859, 9.104, 21.69], [3.812, 8.939, 17.955], [1.608, 9.098, 23.275], [1.608, 5.596, 23.268], [6.859, 5.597, 23.276], [3.909, 2.365, 17.985], [2.748, 2.29, 19.58], [4.274, 7.349, 22.171], [2.651, 8.882, 19.513], [2.902, 7.349, 23.641], [7.757, 9.154, 19.604], [8.018, 5.606, 19.584], [6.768, 7.368, 19.822], [6.855, 2.097, 23.273], [9.487, 5.527, 18.069], [7.848, 2.064, 19.573], [0.019, 3.676, 18.18], [0.459, 0.348, 23.701], [6.68, 5.71, 18.055], [2.902, 3.847, 23.639], [9.522, 0.348, 22.174], [10.231, 0.353, 17.939], [5.711, 7.351, 23.701], [5.384, 2.096, 21.883], [0.972, 9.39, 18.62], [9.238, 0.394, 19.979], [3.998, 0.024, 13.021], [5.174, 0.328, 18.247], [2.861, 5.599, 21.685], [1.634, 7.023, 18.976], [5.386, 5.599, 21.887], [4.269, 0.347, 22.173], [0.461, 3.85, 23.699], [0.267, 0.35, 16.056], [8.11, 9.098, 21.69], [6.857, 9.098, 23.273], [9.52, 3.848, 22.174], [8.152, 7.348, 23.647], [5.51, 3.88, 18.081], [0.461, 7.345, 23.7], [2.892, 5.558, 19.584], [-0.172, 7.558, 18.092], [9.294, 7.381, 19.986], [1.161, 1.704, 18.518], [8.973, 9.163, 17.941], [6.815, 3.85, 19.681], [8.109, 5.598, 21.691], [0.136, 5.597, 21.879], [5.71, 3.847, 23.698], [6.627, 0.372, 19.907], [6.031, 3.983, 16.186], [4.273, 3.847, 22.169], [5.708, 0.347, 23.7], [2.855, 2.093, 21.686], [2.901, 0.349, 23.649], [4.076, 3.852, 20.084], [8.106, 2.101, 21.689], [4.018, 7.33, 20.035], [5.388, 9.099, 21.88], [2.458, 1.817, 15.865], [1.559, 3.595, 10.747], [0.97, 3.78, 16.494], [6.457, 1.949, 17.995], [6.795, 1.776, 15.373], [3.194, 10.131, 10.647], [3.923, 8.902, 15.181], [7.448, 6.064, 15.685], [4.076, 5.505, 17.999], [10.504, 5.27, 14.574], [9.967, 9.164, 14.327], [3.068, 7.385, 11.519], [6.347, 9.167, 18.078], [3.747, 5.042, 15.103], [4.906, 0.423, 16.3]]}, "run_times": ["melt and quench of 2 cells with the learned potential PET-MAD, 64 runs (159 atoms): 1,761 to 6,635 s each on 4 vCPUs (AMD EPYC, Intel Xeon).", "r²SCAN relaxation, 123 runs (159 atoms): 126 to 4,817 s each on 16 vCPUs (AMD EPYC, Intel Xeon).", "HSE06 single point, 4 runs (159 atoms): 655 to 1,001 s each on 16 vCPUs (Intel Xeon)."]}